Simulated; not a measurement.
{"formula": "Ca6PtSb2", "space_group": "P-62m", "property": "Bader charges", "method": {"name": "r²SCAN+rVV10, with Bader's analysis of the density", "program": "our DFT code", "known_error": "In our tests on over 100 crystals, our DFT code's and VASP's mean charges of an element differed by 0.01 e in the median, and by about 0.3 e at most, in perchlorates, where our DFT code's match a calculation with all the electrons."}, "notes": ["Sites are numbered by element in the order of the structure's list, and are given only where an element's atoms differ by 0.05 e or more.", "A Bader charge is not an oxidation state: in a salt it's usually smaller, and in an alloy it also counts how the atoms share the space.", "Our own script averages the atoms' charges, and gives any maximum of the density on a bond between two like atoms of a non-metal or metalloid to those atoms.", "Electrons between the atoms, as in an electride, count as an atom's unless the density has a maximum there.", "The values leave out spin–orbit coupling."], "caution": "The crystal's structure or ground state is in some doubt; see the notes after the results.", "values": {"mean_charges_e": {"Ca": 1.3, "Pt": -3.36, "Sb": -2.23}, "charges_of_unlike_sites_e": {"Ca1": 1.34, "Ca2": 1.26}, "mean_basin_volumes_Å3": {"Ca": 16.4, "Pt": 57.1, "Sb": 53.7}}, "structure": {"cell": {"a": 8.226, "c": 4.483}, "sites": [["Ca", "3f", 0.4041, 0, 0], ["Ca", "3g", 0.7567, 0, 0.5], ["Pt", "1a", 0, 0, 0], ["Sb", "2d", "1/3", "2/3", 0.5]], "relaxed_in": "r²SCAN+rVV10", "starting_structure": "a calculated one from the Alexandria database"}, "ground_state": {"method": "r²SCAN+rVV10", "program": "our DFT code", "energy_above_hull_meV_per_atom": 47, "magnetic_order": "ferromagnetic", "kind_of_order_is_decided_in_this_method": false}, "notes_on_the_results": {"notes": ["The remaining notes are on the crystal's structure and ground state.", "The magnetic order is undecided, since a rougher run with opposed spins, which are slight within the atomic spheres, ended near or below parallel spins and wasn't followed up. DFT often gives a metal weak moments that the real one lacks, so this one's may not be real."]}, "run_times": {"this_property": ["Our DFT code, r²SCAN+rVV10 single point with Bader charges (9 atoms, 396 k-points, spin-polarised): 40 s on 16 vCPUs (AMD EPYC)."]}}